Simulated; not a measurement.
{"reaction": "Zn(nPr)2 → Zn(nPr) + nPr", "what": "Loss of nPr from dipropylzinc as a radical, in the gas", "ligands": {"nPr": "propyl"}, "about": "Each species is calculated as one uncharged molecule in vacuum, in its lowest form found, whatever its form in a real solid, liquid or vapour. Molecules are chosen to fill series, and some have never been made.", "series": ["Loss of nPr from M(nPr)2 as a radical, in the gas", "Loss of X from ZnX2 as a radical, in the gas", "Loss of nPr from Zn(nPr)Z as a radical, in the gas"], "method": {"program": "The DFT code, in Gaussian basis sets, with all electrons and scalar relativity (X2C).", "structures": "Shapes, conformers and spins were searched with the learned potential OrbMol-v2. The lowest few of each spin were then relaxed in PBE0-D3(BJ), which also gave the harmonic vibrations. That used x2c-TZVPPall on C and H, and the energies' basis on other atoms.", "energies": "Single points on those structures, each with a search for lower electronic states, in x2c-TZVPPall (quadruple zeta from K on) with added diffuse functions, and with no counterpoise correction. Open shells are unrestricted, and so is a singlet where that lowers it. Each species has the spin that is lowest in ωB97M-V, which is the main method. ωB97M(2) is a double hybrid.", "CCSD(T)": "On restricted Hartree–Fock orbitals, in x2c-TZVPPall, plus MP2's change on going to x2c-QZVPPall with added diffuse functions. Hf to Hg instead have cc-pwCVTZ-PP and cc-pwCVQZ-PP, with core potentials. The valence is correlated, with any shells just under it, and the rest is frozen. It isn't extrapolated to a complete basis.", "thermal_terms": "An ideal gas at 1 bar, of rigid rotors with PBE0-D3(BJ)'s unscaled harmonic vibrations. The entropy of modes under about 100 cm⁻¹ is damped by Grimme's formula. Only one conformer counts, so entropies and free energies of floppy molecules are rough. All the methods share these terms, and the spin–orbit shift.", "charges_and_bond_orders": "Intrinsic charges and spin populations come from the DFT code's own form of intrinsic atomic orbitals, and bond orders are Wiberg–Mayer indices in similar orbitals.", "spin_orbit_coupling": "Only degenerate radicals' first-order lowering is counted, from their PBE0 orbitals, or for a free atom from the DFT code's built-in PBE atom."}, "check_against_measurements": "Bonds like this one missed the check: ωB97M-V puts the first bonds of ZnEt2, CdMe2 and HgMe2 15 to 26% over their measured values, and CCSD(T) is high too. On 36 measured main-group bond enthalpies (nearly all to H, halogens or alkyls, and none of them to Ga or In), ωB97M-V is off by a mean of 10 kJ/mol (3.1%), and passes the marks that were set beforehand.", "check_of_the_search": "Of 139 random reactions that were searched again, with 2.5 times the effort and other random starts, 0 of 263 species and 2 of 32 saddles came out over 4 kJ/mol lower. The largest fall in a barrier was 41 kJ/mol (13%). The reaction enthalpies moved by a mean of 0.1 kJ/mol (0.04%). That leaves out 1 whose repeat hadn't ended.", "products_less_reactants": {"enthalpy_at_298_K_kJ_per_mol": {"ωB97M-V": 282.4, "PBE0-D3(BJ)": 267.1, "r²SCAN-D4": 257.7, "ωB97M(2)": 290.3, "CCSD(T)": 297.9}, "agreement": "The 5 values agree on its sign. They span 40 kJ/mol, or 14% of ωB97M-V's.", "its_parts_kJ_per_mol": {"ωB97M-V electronic energy": 294.8, "spin–orbit shift": 0.0, "PBE0-D3(BJ) zero-point energy": -14.9, "heating to 298 K": 2.5}, "PBE0-D3(BJ)_entropy_at_298_K_J_per_mol_K": 199, "ωB97M-V_Gibbs_energy_at_1_bar_kJ_per_mol": {"298 K": 223, "500 K": 180, "700 K": 138}, "D3(BJ)_dispersion's_part_of_PBE0's_value_kJ_per_mol": 9.8}, "the_broken_bond_in_PBE0-D3(BJ)": {"ligand": "nPr", "distances_Å": {"Zn–C": 1.944}, "bond_order": 0.54, "relaxed_force_constant_N_per_m": 214, "ligand's_intrinsic_charge_e": -0.57, "ligand's_Bader_charge_e": -0.4, "electronic_energy_to_part_the_unrelaxed_fragments_kJ_per_mol": 322, "their_relaxation_afterwards_kJ_per_mol": {"the rest": -5, "the ligand": -37}}, "ceilings_on_the_rate": {"method": "A rough ceiling, as no path was searched: the equilibrium constant, times the rate at which the two products would rejoin if every collision of hard spheres 5 Å across did so, and at most kT/h. A barrier to rejoining, a change of spin or the need to line up makes the real rate lower, perhaps by powers of ten. It's the forward rate alone, in the high-pressure limit, so a small molecule at a reactor's pressure can be far slower, and a surface far faster. The rates aren't checked against measurements, and an error of 10 kJ/mol changes one 8-fold at 300 °C. The methods share their entropies, whose error can be tenfold too, and isn't in the spread.", "200 °C": {"log10_of_the_rate_per_s": {"ωB97M-V": -10.7, "PBE0-D3(BJ)": -9.0, "r²SCAN-D4": -8.0, "ωB97M(2)": -11.6, "CCSD(T)": -12.4}, "spread_across_methods_in_powers_of_ten": 4.4, "in_ωB97M-V": {"set_by": "the products' parting", "ΔH_kJ_per_mol": 282, "log10_of_the_prefactor_of_exp(−ΔH/RT)_per_s": 20.4}}, "300 °C": {"log10_of_the_rate_per_s": {"ωB97M-V": -5.2, "PBE0-D3(BJ)": -3.8, "r²SCAN-D4": -3.0, "ωB97M(2)": -5.9, "CCSD(T)": -6.6}, "spread_across_methods_in_powers_of_ten": 3.7, "in_ωB97M-V": {"set_by": "the products' parting", "ΔH_kJ_per_mol": 281, "log10_of_the_prefactor_of_exp(−ΔH/RT)_per_s": 20.4}}, "400 °C": {"log10_of_the_rate_per_s": {"ωB97M-V": -1.4, "PBE0-D3(BJ)": -0.2, "r²SCAN-D4": 0.5, "ωB97M(2)": -2.0, "CCSD(T)": -2.6}, "spread_across_methods_in_powers_of_ten": 3.1, "in_ωB97M-V": {"set_by": "the products' parting", "ΔH_kJ_per_mol": 280, "log10_of_the_prefactor_of_exp(−ΔH/RT)_per_s": 20.4}}}, "species": [{"species": "Zn(nPr)2", "name": "dipropylzinc", "formula": "C6H14Zn", "spin": "singlet", "starts_relaxed": {"by the learned potential": 32, "by DFT, until clearly higher": 3}, "in_PBE0-D3(BJ)": {"bonds_to_the_centre": [{"ligand": "nPr", "count": 2, "distances_Å": {"Zn–C": 1.944}, "bond_order": 0.54, "relaxed_force_constant_N_per_m": 214, "ligand's_intrinsic_charge_e": -0.57}], "angles_degrees": {"C–Zn–C": [178]}, "centre's_charge_e": {"intrinsic": 1.14, "Bader": 0.8}, "dipole_moment_D": 0.16, "highest_filled_level_eV": -6.5, "orbital_gap_eV": 6.24, "zero_point_energy_kJ_per_mol": 487.8, "entropy_at_298_K_J_per_mol_K": 422, "strongest_harmonic_infrared_bands_[cm⁻¹,km/mol]": [[3011, 64], [3022, 125], [3070, 49], [3091, 139], [3115, 69]], "atoms_Å": "Zn 0.000 0.000 0.000; C -1.253 -2.548 -1.680; C -1.028 -2.719 -0.187; C -1.191 -1.416 0.595; H -2.245 -2.136 -1.880; H -0.521 -1.859 -2.117; H -1.170 -3.495 -2.218; H -1.726 -3.477 0.189; H -0.028 -3.133 -0.021; H -1.030 -1.589 1.664; H -2.224 -1.060 0.503; C 2.722 -0.283 -1.839; C 1.918 1.002 -1.948; C 1.212 1.376 -0.646; H 3.252 -0.514 -2.765; H 2.077 -1.139 -1.609; H 3.464 -0.213 -1.038; H 2.590 1.811 -2.260; H 1.186 0.898 -2.755; H 0.656 2.311 -0.770; H 1.958 1.574 0.133"}}, {"species": "Zn(nPr)", "name": "propylzinc", "formula": "C3H7Zn", "spin": "doublet", "⟨S²⟩_in_ωB97M-V": 0.758, "starts_relaxed": {"by the learned potential": 24, "by DFT, until clearly higher": 2}, "in_PBE0-D3(BJ)": {"bonds_to_the_centre": [{"ligand": "nPr", "count": 1, "distances_Å": {"Zn–C": 2.046}, "bond_order": 0.61, "relaxed_force_constant_N_per_m": 104, "ligand's_intrinsic_charge_e": -0.52}], "centre's_charge_e": {"intrinsic": 0.52, "Bader": 0.28}, "centre's_intrinsic_spin_population": 0.51, "dipole_moment_D": 0.73, "highest_filled_level_eV": -4.92, "orbital_gap_eV": 2.9, "zero_point_energy_kJ_per_mol": 241.2, "entropy_at_298_K_J_per_mol_K": 334, "strongest_harmonic_infrared_bands_[cm⁻¹,km/mol]": [[1128, 29], [3000, 29], [3099, 36], [3108, 25], [3119, 36]], "atoms_Å": "Zn 0.000 0.000 0.000; C 0.628 1.023 -3.178; C -0.683 0.309 -2.895; C -0.567 -0.750 -1.816; H 1.408 0.311 -3.459; H 0.527 1.745 -3.991; H 0.982 1.564 -2.296; H -1.040 -0.155 -3.823; H -1.447 1.044 -2.623; H -1.514 -1.261 -1.624; H 0.188 -1.503 -2.060"}}, {"species": "nPr", "name": "propyl radical", "formula": "C3H7", "smiles": "[CH2]CC", "spin": "doublet", "⟨S²⟩_in_ωB97M-V": 0.753}], "run_times": ["search over shapes, conformers and spins, with the learned potential OrbMol-v2, 3 runs (10 to 21 atoms): 22 to 108 s each on 4 vCPUs (AMD EPYC, Intel Xeon).", "PBE0-D3(BJ) relaxations and vibrations, in the DFT code (21 atoms): 289 s on 8 vCPUs (AMD EPYC).", "single points in four functionals, with PBE0's charges and bond orders, in the DFT code (21 atoms): 141 s on 8 vCPUs (AMD EPYC).", "PBE0-D3(BJ) relaxations and vibrations, in the DFT code, 2 runs (10 to 11 atoms): 15 to 141 s each on 4 vCPUs (AMD EPYC).", "single points in four functionals, with PBE0's charges and bond orders, in the DFT code, 2 runs (10 to 11 atoms): 35 to 80 s each on 4 vCPUs (AMD EPYC).", "CCSD(T) in a triple-zeta basis, and MP2 in a quadruple-zeta one, in the DFT code, 2 runs (11 to 21 atoms): 176 to 682 s each on 16 vCPUs (AMD EPYC).", "CCSD(T) in a triple-zeta basis, and MP2 in a quadruple-zeta one, in the DFT code (10 atoms): 22 s on 8 vCPUs (AMD EPYC).", "PBE0-D3(BJ) single points of the two unrelaxed fragments, in the DFT code (11 atoms): 8 s on 4 vCPUs (AMD EPYC)."]}